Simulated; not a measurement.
{"formula": "TiMoTe3F", "space_group": "P3m1", "property": "a calculation that gave no result", "of": {"calculation": "a fit to the energies of spin orders", "settings": {"transition": "Curie"}}, "method": {"name": "a fit to the energies of spin orders, for the crystal as relaxed in r²SCAN+rVV10", "program": "The DFT code for the ground state"}, "notes": ["The remaining notes are on the crystal's structure and ground state.", "Without a U, the gap in r²SCAN+rVV10 of a compound with moments on an open d shell can be several times too narrow.", "With spin–orbit coupling a gap in r²SCAN+rVV10 is usually too narrow, so it needn't be nearer the real one than the gap without.", "r²SCAN+rVV10 can choose the wrong magnetic order, or give one to a crystal that really has none."], "caution": "The crystal's structure or ground state is in some doubt; see the notes after the results.", "structure": {"cell": {"a": 3.475, "c": 12.886}, "sites": [["Ti", "1a", 0, 0, 0], ["Mo", "1b", "1/3", "2/3", 0.4371], ["Te", "1a", 0, 0, 0.2966], ["Te", "1a", 0, 0, 0.5787], ["Te", "1b", "1/3", "2/3", 0.8548], ["F", "1b", "1/3", "2/3", 0.0824]], "relaxed_in": "r²SCAN+rVV10", "starting_structure": "a calculated one, made by putting other elements into a structure from the Materials Project or the Crystallography Open Database and relaxing it with the learned potential PET-OMat"}, "ground_state": {"method": "r²SCAN+rVV10", "program": "dft", "energy_above_hull_meV_per_atom": 229, "magnetic_order": "ferromagnetic", "kind_of_order_is_decided_in_this_method": false}, "notes_on_the_results": {"notes": ["The calculation in r²SCAN+rVV10 gave no ordering temperature. The couplings were to be fitted to the energies of collinear orders. 14 runs were made, in cells of up to 24 atoms, of which 6 are left out, for moments that changed their sizes or directions. The k-meshes have 40 to 144 points. That leaves too few to fix the couplings, so there are no values. Spins that turn over or change size with their order don't follow a Heisenberg model.", "The remaining notes are on the crystal's structure and ground state.", "The crystal's relaxation moved far from the starting structure.", "The magnetic order is undecided, since the lowest states are too close to rank with confidence."]}, "run_times": {"this_calculation": ["r²SCAN+rVV10 single point, 18 runs (spin-polarised): from 10 s (12 atoms, 70 k-points) to 41 s (24 atoms, 42 k-points) on 16 vCPUs (AMD EPYC), summing to 7.2 min."]}}